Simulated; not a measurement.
{"formula": "LiBH4", "space_group": "Pnma", "property": "relaxed structure and ground state", "method": {"name": "revPBE", "program": "dft", "in_general": "The crystal is relaxed with density functional theory in a plane-wave PAW code, using revPBE, a GGA functional, with spin. DFT starts from a learned potential's guess (PET-MAD or PET-OMat) where that lies near the starting structure, and from the starting structure too where the guess goes far. A few collinear magnetic orders are tried wherever a moment survives, and the relaxation keeps the starting symmetry unless such an order lowers it. All this is at 0 K, for perfectly ordered crystals, without zero-point energy, spin–orbit coupling, a Hubbard U or long-range dispersion forces."}, "structure": {"cell": {"a": 8.609, "b": 4.475, "c": 6.081}, "sites": [["Li", "4c", 0.1452, 0.25, 0.0879], ["B", "4c", 0.3583, 0.25, 0.361], ["H", "4c", 0.4604, 0.25, 0.2207], ["H", "4c", 0.4111, 0.25, 0.5487], ["H", "8d", 0.2767, 0.027, 0.3367]], "relaxed_in": "revPBE", "starting_structure": "a calculated one from the Materials Project", "before_relaxation": {"space_group": "Pnma", "cell": {"a": 6.951, "b": 4.338, "c": 6.62}, "sites": [["Li", "4c", 0.1598, 0.25, 0.1091], ["B", "4c", 0.3035, 0.25, 0.4283], ["H", "4c", 0.3998, 0.25, 0.2741], ["H", "4c", 0.4082, 0.25, 0.5756], ["H", "8d", 0.199, 0.0253, 0.4274]]}}, "values": {"volume_Å3_per_atom": 9.76, "density_g_per_cm3": 0.62, "formation_energy_eV_per_atom": -0.299, "band_gap_eV": 6.76, "least_direct_gap_eV": 6.76, "magnetic_order": "none"}, "notes_on_the_results": {"notes": ["Relaxed LiBH₄: space group Pnma, 24 atoms in the primitive cell, 9.76 Å³ per atom, 0.62 g/cm³", "Neighbours: Li has 8 H at 1.97 to 2.30 Å. B has 4 H (1 at 1.22 and 3 at 1.23 Å). H1 has 1 B at 1.22 Å and 1 Li at 1.97 Å. H2 has 1 B at 1.23 Å and 3 Li (1 at 2.18 and 2 at 2.30 Å). H3 has 1 B at 1.23 Å and 2 Li at 2.08 and 2.14 Å. The shortest Li–B distance is 2.47 Å and Li–Li 3.52 Å.", "DFT ends in this structure from a learned potential's guess, which lay near the starting structure.", "Formation energy: −0.299 eV per atom, from bcc Li (space group Im-3m), α-rhombohedral B (space group R-3m) and H₂ molecules.", "Magnetism: no moments survive from a start with parallel spins.", "Band gap (revPBE): 6.76 eV, direct, at Γ."]}, "run_times": {"this_calculation": ["revPBE single point (24 atoms, 48 k-points, spin-polarised): 6 s on 4 vCPUs (AMD EPYC).", "revPBE relaxation, 2 runs (24 atoms): 7 s (54 k-points, 5 steps) and 14 s (48 k-points, 16 steps) on 4 vCPUs (AMD EPYC).", "revPBE relaxation (24 atoms, 168 k-points, 2 steps): 4 s on 16 vCPUs (AMD EPYC).", "revPBE single point with band energies (24 atoms, 54 k-points, bands at 72 k-points): 4 s on 16 vCPUs (AMD EPYC).", "revPBE single point with band energies (24 atoms, 54 k-points, bands at 14 k-points): 4 s on 4 vCPUs (AMD EPYC).", "Together these used 4.2 vCPU-minutes."]}}